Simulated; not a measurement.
{"title": "H₂O breaking the Ge–Ge chain bond of (*Ge)(*GeH)₂Ge(NH₂), on Ge(110), with one H on each top Ge atom", "sort": "cleavage of a chain bond", "process": "chemical etching, by neutral molecules or atoms in a vacuum, with no ions, light or solvent", "equation": "(*Ge)(*GeH)₂Ge(NH₂) + H₂O(g) → (*Ge)(*GeH)Ge(NH₂)(OH) + *GeH₂", "notation": "A star marks an atom that is bound to the rest of the solid, a dot a dangling bond, and (g) one molecule or atom in the gas.", "surface": "Ge(110), with one H on each top Ge atom. On the reacting Ge atom, NH₂ took the place of H.", "molecules": ["H₂O, water"], "series": [{"series": "A molecule breaks one of a surface atom's bonds (the proton's relay: none; the surface: Ge(110), with one H on each top Ge atom; the site: 1; the bond: to *GeH (a chain bond); the atom's end groups: (NH₂); the atom's bonds to the solid: 3)", "what_changes": "the etchant", "here": "H₂O"}, {"series": "A molecule breaks one of a surface atom's bonds (the etchant: H₂O; the proton's relay: none; the surface: Ge(110), with one H on each top Ge atom; the site: 1; the bond: to *GeH (a chain bond); the atom's bonds to the solid: 3)", "what_changes": "the atom's end groups", "here": "(NH₂)"}, {"series": "A molecule breaks one of a surface atom's bonds (the etchant: H₂O; the proton's relay: none; the atom's end groups: (NH₂); the atom's bonds to the solid: 3; the kind of bond: one to the solid)", "what_changes": "the surface and its site, and where an atom has unlike bonds the one that breaks", "here": "Ge(110), with one H on each top Ge atom; site 1; (*Ge)(*GeH)₂Ge(NH₂); bond to *GeH (a chain bond)"}], "method": {"slab": "The slab was cut from the bulk crystal, with 5 atomic layers and an H-capped back. The lowest layer and its H are held. For this record DFT relaxed all but the 24 held atoms of the slab's 86 (Ge₆₀NH₂₅), in a periodic cell of 12.00 by 11.31 Å at 90° (1.36 nm²) that is 27.5 Å high. The cell's sides and the held atoms' places were set beforehand, with our DFT code, another plane-wave PAW code.", "dft": "Plane-wave PAW DFT in VASP 6.6.1, with a cutoff of 500 eV, a 2×2 mesh of k-points shifted from Γ by 0.5 and 0.5 of a step, Gaussian smearing of 0.01 eV and a dipole correction. Each gas is one molecule in a box, at the same cutoff. The PAW datasets are VASP's Ge_GW, Ge_d, H_GW, N_GW_new and O_GW_new, whose projectors are applied in real space on slabs. Of an element's two, the one with the d shell as valence is for its atoms in the bonds that the search named, those that leave, those bound to N, O or F before the step, and a gas's. Structures were converged on r²SCAN+rVV10's own forces, to 0.045 eV/Å unless a doubt says otherwise, by our optimiser, in which a learned potential only chooses the next point. Each energy is then a single point from a fresh start, with its total moment held at a whole number. Where a closed shell on a slab had orbitals that polarise easily, or a narrow gap, a start with opposed moments was tried too, and a triplet if that won, if the gap was narrow or, in r²SCAN+rVV10, if one atom had filled and empty levels close together. A molecule with a small gap was tried at other total moments. Other methods began from r²SCAN+rVV10's moments, and on a slab kept an open shell's total. The lowest state is given, and that search can miss a lower one. The values in HSE06-D3(BJ), rev-vdW-DF2 and RPBE are such single points on r²SCAN+rVV10's structures, and not those methods' own minima or saddles. RPBE has no dispersion term, so can put a state that dispersion binds, as it does a large adsorbed molecule, far too high. Short launches in RPBE start each run, seed its spins, and print the charges of r²SCAN+rVV10's orbitals, which they then hold still. Their energies and forces, of which VASP can warn, aren't used. HSE06's exact exchange is on VASP's coarser grid (PRECFOCK = Fast), which by an estimate puts about 1% of such cases off by 0.02 to 0.05 eV, or over 10% of a small value.", "search": "Paths were searched with the potential PET-MAD (PET-MAD-S 1.6, learned from r²SCAN without spin), with D3(BJ) added. From 2 choices of reacting atoms it relaxed 139 poses with the bonds half made, tried to climb from 18 of them to saddles, and drove the bonds from 10 other starts, and found 8 paths, repeats included. 5 of the lowest paths were then tried in DFT. The record gives one that runs downhill from the gas if there is one, and otherwise the lowest, preferring those without side reactions. Each saddle has a negative curvature in DFT, and was followed down on both sides. A lower path, or another reaction altogether, may exist. Any barrier between the gas and the path's start wasn't searched for in DFT. Beside those counts, a second search from 37 new starts, with another learned potential, offered DFT one further path. The lowest product was also sought by a second search, from new starts.", "clusters": "A value “on a cluster” is the slab's in HSE06-D3(BJ), plus the named method's less HSE06-D3(BJ)'s on H17Ge6NO, which is cut from each structure around the reacting atoms, with H on its 10 cut bonds. A gas is its own cluster. Those runs are PySCF's, all-electron and scalar-relativistic (X2C), with density fitting and no counterpoise correction. The functionals are in x2c-TZVPPall with added diffuse functions, and the VV10 and rVV10 terms are evaluated on densities that were converged without them. Whatever the cluster leaves out, such as most of a molecule's binding by dispersion, stays the hybrid's. As a test of the cut, the change from r²SCAN+rVV10 to HSE06-D3(BJ) in the barrier differs by 0.01 eV between cluster and slab, or 0% of that value. In six steps of deposition, ωB97M-V's values on a cluster lay a mean 0.07 eV (6%) from its values on the whole slab in our DFT code, mostly binding more, and 0.19 eV (25%) for one adsorption.", "zero_point_terms": "They are harmonic, from the vibrations of 15 atoms at and around the reacting bonds, with all the others held. DFT's are from central differences of 0.03 Å, which soften the turning of an X–H, so that a free H₂'s or HF's reads up to about 200i cm⁻¹. "}, "known_errors": ["Where 17 saddles from the same search were set against experiments, mostly for small molecules on silicon and metals, r²SCAN+rVV10's energy from the gas was off by 0.38 eV on average (70% of their mean size), and too low in 16. Against seven measured activation energies of eliminations from silanes, halodisilanes and germanes in the gas, r²SCAN+rVV10 with zero-point terms was off by 0.18 eV on average (8%), and missed our mark on the changes between like reactions (0.28 eV off, or about 100% of their mean size). On those molecules ωB97M-V (7%) and CCSD(T) (5%) met our marks. The highest step of one atom's removal didn't predict the measured activation energies of eight whole etches of Si and SiO₂, and missed our mark. Three of those, all by halogens or their atoms, had a stage for which no path to a stable product was found, and the other five were off by 0.8 eV on average (about 80%). These checks, and any counts of repeated searches, are from calculations in our DFT code, another code. The quickest 26 of 28 steps that were searched afresh in both codes had the same sort of outcome, though in one a search found only a part of the path. Their r²SCAN+rVV10 barriers and other energies differed by a mean 0.018 eV (under 2%), and by at most 0.05 eV but for two reaction energies (0.13 and 0.28 eV), whose searches probably found different products. The other 2 weren't compared.", "In a random 44 steps with a whole barrier, a harder search from another seed moved that by a mean 0.04 eV (3%), and lowered no highest saddle by over 0.05 eV, but in two it found only a barrier 0.3 or 0.5 eV (5 or 48%) higher. Of eight with a partial or stray path, it lowered one by 1.05 eV (75% of those barriers' mean). Of 11 with no barrier, it gave a saddle in one. ", "Energies are electronic ones, extrapolated to no smearing, with no zero-point, thermal or entropy terms and no spin–orbit coupling. They hold for this slab and coverage, and the slab's size wasn't varied for this case."], "reacting_bonds": {"mechanism_searched": "The reacting Ge atom gains OH, and the Ge atom from which it parts gains H.", "site_and_mechanism": "directly", "bonds_to_form": ["Ge49–O87", "Ge57–H88"], "bonds_to_break": ["O87–H88", "Ge49–Ge57"]}, "outcome": "One saddle was found on the path.", "values": [{"quantity": "barrier", "definition": "The energy of the saddle less that of the path's start.", "eV": {"r²SCAN+rVV10": 2.2, "HSE06-D3(BJ)": 2.37, "rev-vdW-DF2": 2.2, "RPBE": 2.6, "ωB97M-V on a cluster": 2.38}, "agreement": "The slab's 3 methods with dispersion span 0.17 eV, or 8% of r²SCAN+rVV10's value.", "zero_point_term_to_add_eV": {"r²SCAN+rVV10": -0.1}}, {"quantity": "saddle's energy from the gas", "definition": "The energy of the saddle less that of the reactants apart. It's negative where the saddle lies below the gas's level.", "eV": {"r²SCAN+rVV10": 1.83, "HSE06-D3(BJ)": 2.02, "rev-vdW-DF2": 1.85, "RPBE": 2.48, "ωB97M-V on a cluster": 2.04}, "agreement": "The slab's 3 methods with dispersion agree on the sign, and span 0.19 eV, or 10% of r²SCAN+rVV10's value. RPBE, without dispersion, has the same sign as r²SCAN+rVV10.", "zero_point_term_to_add_eV": {"r²SCAN+rVV10": -0.02}}, {"quantity": "reverse barrier", "definition": "The energy of the saddle less that of the path's end.", "eV": {"r²SCAN+rVV10": 0.89, "HSE06-D3(BJ)": 0.92, "rev-vdW-DF2": 0.81, "RPBE": 0.8, "ωB97M-V on a cluster": 1.11}, "agreement": "The slab's 3 methods with dispersion span 0.11 eV, or 12% of r²SCAN+rVV10's value.", "zero_point_term_to_add_eV": {"r²SCAN+rVV10": -0.06}}, {"quantity": "adsorption energy", "definition": "The energy of the path's start less that of the reactants apart. It's negative where the gas binds, before it reacts. Only places near the reacting sites were searched.", "eV": {"r²SCAN+rVV10": -0.37, "HSE06-D3(BJ)": -0.35, "rev-vdW-DF2": -0.35, "RPBE": -0.12, "ωB97M-V on a cluster": -0.34}, "agreement": "The slab's 3 methods with dispersion agree on the sign, and span 0.02 eV, or 5% of r²SCAN+rVV10's value. RPBE, without dispersion, has the same sign as r²SCAN+rVV10.", "zero_point_term_to_add_eV": {"r²SCAN+rVV10": 0.08}}, {"quantity": "reaction energy", "definition": "The energy of the path's end less that of the reactants apart. It's negative where the step releases energy. The product is the minimum in which this path ends, and may not be the lowest.", "eV": {"r²SCAN+rVV10": 0.95, "HSE06-D3(BJ)": 1.1, "rev-vdW-DF2": 1.04, "RPBE": 1.67, "ωB97M-V on a cluster": 0.93}, "agreement": "The slab's 3 methods with dispersion agree on the sign, and span 0.15 eV, or 16% of r²SCAN+rVV10's value. RPBE, without dispersion, has the same sign as r²SCAN+rVV10.", "zero_point_term_to_add_eV": {"r²SCAN+rVV10": 0.04}}], "rate_constants": {"about": "log₁₀ of rates in s⁻¹ over one saddle at one site, by harmonic transition-state theory. Each takes its method's energies, and r²SCAN+rVV10's quantum vibrations of the atoms that the zero-point terms cover, with those under 50 cm⁻¹ raised to that. The spread is that of the methods with dispersion. It isn't the whole error, since tunnelling, other paths, anharmonic motion and the other atoms' entropy are left out. None is given where a barrier is too low for the theory, or from a molecule that the method binds by under 3kT. They haven't been checked against measurements, and aren't rates of growth or etching.", "tables": [{"of": "From the gas over the saddle. It's for a free site and an ideal gas at 1 Torr, and holds while adsorbed molecules mostly desorb again. None is given where they would mostly fill the site.", "rates": [{"celsius": 25, "log10_per_second": {"r²SCAN+rVV10": -28.5, "HSE06-D3(BJ)": -31.7, "rev-vdW-DF2": -28.8, "RPBE": -39.4, "ωB97M-V on a cluster": -32.0}, "spread_in_decades": 3.5}, {"celsius": 250, "log10_per_second": {"r²SCAN+rVV10": -15.6, "HSE06-D3(BJ)": -17.5, "rev-vdW-DF2": -15.8, "RPBE": -21.8, "ωB97M-V on a cluster": -17.6}, "spread_in_decades": 2.0}, {"celsius": 600, "log10_per_second": {"r²SCAN+rVV10": -8.7, "HSE06-D3(BJ)": -9.7, "rev-vdW-DF2": -8.8, "RPBE": -12.4, "ωB97M-V on a cluster": -9.9}, "spread_in_decades": 1.2}]}, {"of": "From the path's start over the saddle. The molecule can desorb instead, so this doesn't rank gases by how readily they react.", "rates": [{"celsius": 25, "log10_per_second": {"r²SCAN+rVV10": -24.4, "HSE06-D3(BJ)": -27.3, "rev-vdW-DF2": -24.5, "RPBE": null, "ωB97M-V on a cluster": -27.5}, "spread_in_decades": 3.1}, {"celsius": 250, "log10_per_second": {"r²SCAN+rVV10": -9.4, "HSE06-D3(BJ)": -11.0, "rev-vdW-DF2": -9.5, "RPBE": null, "ωB97M-V on a cluster": -11.2}, "spread_in_decades": 1.8}, {"celsius": 600, "log10_per_second": {"r²SCAN+rVV10": -1.4, "HSE06-D3(BJ)": -2.4, "rev-vdW-DF2": -1.5, "RPBE": null, "ωB97M-V on a cluster": -2.5}, "spread_in_decades": 1.1}]}, {"of": "Backwards from the path's end over the saddle.", "rates": [{"celsius": 25, "log10_per_second": {"r²SCAN+rVV10": -1.5, "HSE06-D3(BJ)": -2.0, "rev-vdW-DF2": -0.2, "RPBE": -0.1, "ωB97M-V on a cluster": -5.2}, "spread_in_decades": 5.0}, {"celsius": 250, "log10_per_second": {"r²SCAN+rVV10": 4.6, "HSE06-D3(BJ)": 4.3, "rev-vdW-DF2": 5.4, "RPBE": 5.4, "ωB97M-V on a cluster": 2.5}, "spread_in_decades": 2.9}, {"celsius": 600, "log10_per_second": {"r²SCAN+rVV10": 7.9, "HSE06-D3(BJ)": 7.7, "rev-vdW-DF2": 8.3, "RPBE": 8.4, "ωB97M-V on a cluster": 6.6}, "spread_in_decades": 1.7}]}]}, "notes": ["A separate search over sites and conformers found no product of this equation alone that lies more than 0.05 eV below this path's."], "states": {"about": "All of these are r²SCAN+rVV10's, unless a key names another method. An atom's number is its place in the cell, and a bonded neighbour is any atom within about 1.3 times the sum of the covalent radii, which at a saddle can be a mere contact. Energies count from the surface before the step, with any arriving gas far away. An imaginary wavenumber is from DFT's curvature along a direction that the optimiser's model gave, so its size is roughly a lower limit. Stiff vibrations are the harmonic ones above 1300 cm⁻¹, of the atoms around the reacting bonds alone. A slab's gap and edges are those of the whole thin slab at its k-points, surface states and underside included, so they aren't the material's own. Those points omit Γ, so they can overstate even the slab's gap, and serve only to compare states. Where a molecule has no bound empty level, its LUMO is a state of its box. The dipole is the whole cell's, and is positive where its positive end is on top. Bader's charges are left out where their basins were doubtful, and on a slab with covalent bonds between like atoms, where their signs can mislead. Hirshfeld's are on another scale, and are usually several times smaller. ", "in_order": [{"state": "the surface before the step", "is": "a minimum", "lengths_Å": {"Ge49–Ge57": 2.43}, "stiff_vibrations_per_cm": [1549, 2048, 2050, 2056, 3452, 3536], "bonded_neighbours_Å": {"Ge49": "N84 1.86, Ge55 2.43, Ge57 2.43, Ge45 2.46", "Ge57": "H80 1.54, Ge49 2.43, Ge51 2.43, Ge40 2.44"}, "hirshfeld_charges_e": {"Ge49": 0.14, "Ge57": 0.06}, "gap_eV": {"r²SCAN+rVV10": 2.12, "HSE06-D3(BJ)": 2.47}, "band_edges_from_the_vacuum_eV": {"r²SCAN+rVV10": {"highest_filled": -5.05, "lowest_empty": -2.93}, "HSE06-D3(BJ)": {"highest_filled": -5.24, "lowest_empty": -2.77}}, "dipole_e_Å": -0.08}, {"state": "the arriving gas", "is": "a molecule of H₂O", "lengths_Å": {"O87–H88": 0.96}, "stiff_vibrations_per_cm": [1629, 3778, 3882], "bonded_neighbours_Å": {"O87": "H88 0.96, H89 0.96", "H88": "O87 0.96"}, "hirshfeld_charges_e": {"O87": -0.31, "H88": 0.15}, "homo_lumo_gap_eV": {"r²SCAN+rVV10": 7.19, "HSE06-D3(BJ)": 7.95}}, {"state": "the path's start", "is": "a minimum", "energy_eV": -0.37, "lengths_Å": {"Ge49–O87": 3.73, "Ge57–H88": 3.75, "O87–H88": 0.96, "Ge49–Ge57": 2.44}, "bonded_neighbours_Å": {"Ge49": "N84 1.89, Ge55 2.43, Ge57 2.44, Ge45 2.45", "Ge57": "H80 1.54, Ge51 2.43, Ge49 2.44, Ge40 2.44", "O87": "H88 0.96, H89 0.98", "H88": "O87 0.96"}, "hirshfeld_charges_e": {"Ge49": 0.15, "Ge57": 0.06, "O87": -0.31, "H88": 0.15}, "gap_eV": {"r²SCAN+rVV10": 2.12, "HSE06-D3(BJ)": 2.47}, "dipole_e_Å": -0.05}, {"state": "the saddle", "is": "a saddle", "energy_eV": 1.83, "lengths_Å": {"Ge49–O87": 1.92, "Ge57–H88": 1.77, "O87–H88": 1.19, "Ge49–Ge57": 3.62}, "angles_deg": {"H88–O87–Ge49": 100, "Ge57–Ge49–O87": 53, "O87–H88–Ge57": 154, "Ge49–Ge57–H88": 36}, "imaginary_wavenumber_per_cm": 583, "stiff_vibrations_per_cm": [1326, 1548, 2027, 2048, 2055, 3471, 3560, 3643], "bonded_neighbours_Å": {"Ge49": "N84 1.85, O87 1.92, Ge55 2.42, Ge45 2.49", "Ge57": "H80 1.55, H88 1.77, Ge40 2.42, Ge51 2.45", "O87": "H89 0.97, H88 1.19, Ge49 1.92", "H88": "O87 1.19, Ge57 1.77"}, "hirshfeld_charges_e": {"Ge49": 0.28, "Ge57": -0.02, "O87": -0.19, "H88": 0.03}, "gap_eV": {"r²SCAN+rVV10": 2.0, "HSE06-D3(BJ)": 2.36}, "dipole_e_Å": 0.11}, {"state": "the path's end", "is": "a minimum", "energy_eV": 0.95, "lengths_Å": {"Ge49–O87": 1.81, "Ge57–H88": 1.53, "O87–H88": 2.55, "Ge49–Ge57": 3.72}, "stiff_vibrations_per_cm": [1546, 2046, 2073, 2079, 2091, 3482, 3576, 3742], "bonded_neighbours_Å": {"Ge49": "O87 1.81, N84 1.84, Ge45 2.44, Ge55 2.46", "Ge57": "H88 1.53, H80 1.54, Ge51 2.43, Ge40 2.43", "O87": "H89 0.97, Ge49 1.81", "H88": "Ge57 1.53"}, "hirshfeld_charges_e": {"Ge49": 0.28, "Ge57": 0.11, "O87": -0.28, "H88": -0.07}, "gap_eV": {"r²SCAN+rVV10": 2.06, "HSE06-D3(BJ)": 2.41}, "dipole_e_Å": 0.04}]}, "structures": {"about": "Positions in Å of the reacting groups and the atoms that hold them, with the vacuum along +z. The minima and saddles are r²SCAN+rVV10's. The slab is periodic in its plane, so two bonded atoms may be printed a cell apart.", "the path's start": "Ge40 8.00 4.21 13.24; Ge45 6.01 0.01 13.23; Ge49 6.00 1.45 15.22; Ge51 10.00 1.42 15.25; Ge55 3.99 2.83 15.21; Ge57 8.01 2.82 15.25; H80 8.00 3.79 16.44; N84 5.97 0.42 16.80; O87 8.05 1.58 18.33; H88 7.79 2.27 18.95; H89 7.21 1.23 17.97", "the saddle": "Ge40 8.05 4.25 13.24; Ge45 5.99 -0.08 13.31; Ge49 5.44 0.98 15.48; Ge51 9.96 1.55 15.18; Ge55 3.95 2.88 15.24; Ge57 8.24 3.27 15.45; H80 9.15 4.34 16.09; N84 4.59 0.01 16.80; O87 6.89 1.07 16.74; H88 7.33 2.14 16.46; H89 6.44 1.05 17.60", "the path's end": "Ge40 8.04 4.29 13.23; Ge45 5.93 -0.11 13.21; Ge49 5.64 0.92 15.40; Ge51 10.02 1.51 15.27; Ge55 4.11 2.83 15.24; Ge57 8.45 3.35 15.43; H80 9.26 4.46 16.12; N84 4.91 0.11 16.88; O87 7.35 0.72 15.96; H88 7.17 3.24 16.26; H89 7.37 0.83 16.92"}, "run_times": ["relaxations with the learned potential PET-MAD and D3(BJ) (86 atoms): 100 s on 8 vCPUs (AMD EPYC).", "search for the step's paths with the learned potential PET-MAD and D3(BJ) (89 atoms): 1,170 s on 16 vCPUs (Intel Xeon).", "starts for a second search with the learned potential PET-MAD and D3(BJ) (89 atoms): 226 s on 8 vCPUs (Intel Xeon).", "searches for saddles and their ends with a learned potential, and not DFT (89 atoms): 27 s on one shared H100.", "single points on a second search's paths with the learned potential PET-MAD and D3(BJ) (89 atoms): 44 s on 4 vCPUs (AMD EPYC).", "search for the lowest product with the learned potential PET-MAD and D3(BJ) (89 atoms): 450 s on 16 vCPUs (AMD EPYC).", "first guesses at the step's saddles with the learned potential PET-MAD and D3(BJ) (89 atoms): 339 s on 16 vCPUs (AMD EPYC).", "relaxations with a learned potential, and not DFT (89 atoms): 16 s on one shared H100.", "checks of the proposed structures with the learned potential PET-MAD and D3(BJ) (89 atoms): 19 s on 8 vCPUs (AMD EPYC).", "single points of a molecule or a capped cluster in HSE06-D3(BJ), ωB97M-V, r²SCAN+rVV10, in a triple-zeta basis, in PySCF, 4 runs (22 to 25 atoms): 188 to 246 s each on 16 vCPUs (AMD EPYC, Intel Xeon).", "single points of a molecule or a capped cluster in HSE06-D3(BJ), ωB97M-V, r²SCAN+rVV10, in a triple-zeta basis, in PySCF (3 atoms): 12 s on 8 vCPUs (AMD EPYC)."]}